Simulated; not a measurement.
{"series": "Scattering at the faces of Rh2Si (space group Pnma), flat and bare", "what_changes": "the face", "about": "These values are gathered from the members' own records, and the series may have further members that aren't given here. A pair of members is compared in the methods that have both. The methods disagree on it if two put it in opposite orders, each by more than any stated margin, and it's otherwise too close to tell if one is within that margin. Signs are counted likewise. A percentage is null where the mean size is within the margin. Agreement between methods doesn't show that they're right.", "quantities": [{"quantity": "drift_lost", "methods_and_checks": ["Plane-wave PAW DFT in the DFT code gave the probabilities with which the face reflects each Bloch state at the Fermi level of a half-infinite crystal into each other one. Boltzmann's equation then gave what that costs a current along the face, with the crystal's own band velocities and one mean free path for all states. Nothing is fitted. Each face is flat, and was relaxed in r²SCAN in its smallest repeat. All methods share those structures. Faces and their endings were chosen by their geometry, and not by their energies. drift_lost is 0 for a face that keeps every electron's velocity along it, and 1 for a diffuse one, and it passes 1 where electrons are turned back. One minus it is the specularity that gives a thick film the same resistivity under Fuchs' boundary condition on this crystal's own Fermi surface. That isn't the one that the free-electron formula would fit, nor the share that keeps its wavevector. The added resistivity times the thickness is for one such face on a film that is much thicker than the mean free path, and doesn't depend on that path. Both are means over the current's directions in the face, unless one is named. A point defect's cross-section is the rise in drift_lost over the flat bare face's, times the area for each defect. The atoms are frozen. Left out are roughness on scales beyond the cell, any conduction by surface states or by a covering layer itself, collisions while an electron lingers at the face, and a thin film's own quantised bands. This method missed its lab check. The main method differed from 14 measured rises in resistivity of thin single-crystal films, of 6 elemental metals, by a factor of 1.8 on average (all too low), with a guessed roughness or cover and the other face diffuse. In the one magnet it was over fourfold too low. It differed from 12 measured effects of covering or roughening a face by a factor of 2.0 on average, and on differences between one metal's covers did hardly better than predicting none. Nearly all of those measurements are from one laboratory. No compound has a firm check. Earlier calculations of scattering at faces missed too. For adsorbates in eight small cells, a cutoff of 570 eV, a thicker slab and a denser self-consistent mesh each moved drift_lost by at most 1.5%, four times the summed k-points by at most 3% (but one bare face's by 7%), and a deeper and finer relaxation by at most 6%. Cells 1.5 times as wide moved it by at most 3% for four rough faces and by +13% for an oxidised one, and raised four lone adsorbates' cross-sections by 0 to 23%. A smearing of 0.2 eV can itself change a face's reflections. Quantum wave packets, in tight-binding models fitted to DFT, were run on wide unrelaxed films 4 to 10 nm thick, with a lifetime of 15 fs. Their rise over the bulk's resistivity was the following multiple of this model's for the same finite film: 1.07 to 1.4 for rough Cu(111) and Cu(100), 1.4 to 1.6 for rough Rh(111), 1.6 to 2.4 for rough Mo(100), 0.8 to 0.9 for flat Cu(111), 1.2 to 1.3 for flat Rh(111), and 1.6 to 1.9 for flat Mo(100). On flat Cu(100) they gave a rise of 2 to 4%, where this model gives under 0.5%."], "members": [{"member": "Rh2Si(001), ending in Rh that lies 0.66 Å above the next layer, of Si", "r²SCAN": 0.279, "PBEsol": 0.273, "LAK": 0.28}, {"member": "Rh2Si(010)", "r²SCAN": 0.458, "PBEsol": 0.472, "LAK": 0.465}], "agreement": {"margin": 0.02, "all methods": {"on_each_member's_sign": {"agree": 2, "disagree": 0}, "on_each_pair's_order": {"agree": 1, "disagree": 0}}, "PBEsol against r²SCAN": {"on_each_member's_sign": {"agree": 2, "disagree": 0}, "on_each_pair's_order": {"agree": 1, "disagree": 0}, "mean_difference": 0.004, "mean_absolute_difference_as_percent_of_the_mean_size": 2.7, "mean_absolute_difference_in_changes_between_members_as_percent_of_their_mean_size": 11.2}, "LAK against r²SCAN": {"on_each_member's_sign": {"agree": 2, "disagree": 0}, "on_each_pair's_order": {"agree": 1, "disagree": 0}, "mean_difference": 0.004, "mean_absolute_difference_as_percent_of_the_mean_size": 1.1, "mean_absolute_difference_in_changes_between_members_as_percent_of_their_mean_size": 3.4}}}, {"quantity": "one face's added resistivity times the film's thickness, in µΩ cm nm", "methods_and_checks": ["Plane-wave PAW DFT in the DFT code gave the probabilities with which the face reflects each Bloch state at the Fermi level of a half-infinite crystal into each other one. Boltzmann's equation then gave what that costs a current along the face, with the crystal's own band velocities and one mean free path for all states. Nothing is fitted. Each face is flat, and was relaxed in r²SCAN in its smallest repeat. All methods share those structures. Faces and their endings were chosen by their geometry, and not by their energies. drift_lost is 0 for a face that keeps every electron's velocity along it, and 1 for a diffuse one, and it passes 1 where electrons are turned back. One minus it is the specularity that gives a thick film the same resistivity under Fuchs' boundary condition on this crystal's own Fermi surface. That isn't the one that the free-electron formula would fit, nor the share that keeps its wavevector. The added resistivity times the thickness is for one such face on a film that is much thicker than the mean free path, and doesn't depend on that path. Both are means over the current's directions in the face, unless one is named. A point defect's cross-section is the rise in drift_lost over the flat bare face's, times the area for each defect. The atoms are frozen. Left out are roughness on scales beyond the cell, any conduction by surface states or by a covering layer itself, collisions while an electron lingers at the face, and a thin film's own quantised bands. This method missed its lab check. The main method differed from 14 measured rises in resistivity of thin single-crystal films, of 6 elemental metals, by a factor of 1.8 on average (all too low), with a guessed roughness or cover and the other face diffuse. In the one magnet it was over fourfold too low. It differed from 12 measured effects of covering or roughening a face by a factor of 2.0 on average, and on differences between one metal's covers did hardly better than predicting none. Nearly all of those measurements are from one laboratory. No compound has a firm check. Earlier calculations of scattering at faces missed too. For adsorbates in eight small cells, a cutoff of 570 eV, a thicker slab and a denser self-consistent mesh each moved drift_lost by at most 1.5%, four times the summed k-points by at most 3% (but one bare face's by 7%), and a deeper and finer relaxation by at most 6%. Cells 1.5 times as wide moved it by at most 3% for four rough faces and by +13% for an oxidised one, and raised four lone adsorbates' cross-sections by 0 to 23%. A smearing of 0.2 eV can itself change a face's reflections. Quantum wave packets, in tight-binding models fitted to DFT, were run on wide unrelaxed films 4 to 10 nm thick, with a lifetime of 15 fs. Their rise over the bulk's resistivity was the following multiple of this model's for the same finite film: 1.07 to 1.4 for rough Cu(111) and Cu(100), 1.4 to 1.6 for rough Rh(111), 1.6 to 2.4 for rough Mo(100), 0.8 to 0.9 for flat Cu(111), 1.2 to 1.3 for flat Rh(111), and 1.6 to 1.9 for flat Mo(100). On flat Cu(100) they gave a rise of 2 to 4%, where this model gives under 0.5%."], "members": [{"member": "Rh2Si(001), ending in Rh that lies 0.66 Å above the next layer, of Si", "r²SCAN": 8.06, "PBEsol": 7.63, "LAK": 8.35}, {"member": "Rh2Si(010)", "r²SCAN": 10.76, "PBEsol": 10.71, "LAK": 11.14}], "agreement": {"margin": 0.3, "all methods": {"on_each_member's_sign": {"agree": 2, "disagree": 0}, "on_each_pair's_order": {"agree": 1, "disagree": 0}}, "PBEsol against r²SCAN": {"on_each_member's_sign": {"agree": 2, "disagree": 0}, "on_each_pair's_order": {"agree": 1, "disagree": 0}, "mean_difference": -0.24, "mean_absolute_difference_as_percent_of_the_mean_size": 2.6, "mean_absolute_difference_in_changes_between_members_as_percent_of_their_mean_size": 14.1}, "LAK against r²SCAN": {"on_each_member's_sign": {"agree": 2, "disagree": 0}, "on_each_pair's_order": {"agree": 1, "disagree": 0}, "mean_difference": 0.335, "mean_absolute_difference_as_percent_of_the_mean_size": 3.6, "mean_absolute_difference_in_changes_between_members_as_percent_of_their_mean_size": 3.3}}}]}